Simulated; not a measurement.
{"material": "amorphous P₀.₈La₀.₂O₂.₃ on monolayer MoS₂", "family": "amorphous insulators on monolayer channels", "design": {"channel": "MoS2", "host": "P", "guest": "La", "share": 0.2, "nitrogen": 0}, "what": "one periodic stack of amorphous P₀.₈La₀.₂O₂.₃ and monolayer MoS₂, with two interfaces", "formula": "La7Mo12H8O87P29S24", "method": "A stack is periodic, with one perfect trigonal prismatic sheet of 12 formula units between the two faces of a film of the insulator. The film was melted and quenched alone by the learned potential PET-MAD, with every mass set to 25 u, and four hydrogens on each face, which extra anions balance (two H₂O in an oxide). Restraints kept it within 21 Å, the anions apart, and each hydrogen on an anion near its face. That potential, with D3's dispersion, laid the sheet on the film and set the stack's height. Then r²SCAN+rVV10 relaxed its atoms for up to about eight steps at Γ, and r²SCAN at one other k-point lined up the sheet and the film's middle by the potentials at their atoms. The insulator's edges are medians over 6 cells of the glass alone, which PET-MAD quenched and r²SCAN relaxed. They are from PBE0 with 1/ε∞ of exact exchange, in one snapshot of PET-MAD's zero-point and 300 K vibrations. The sheet is cut from the 2H crystal, as r²SCAN+rVV10 relaxes that. Its edges are the free sheet's in HSE06, each moved as spin–orbit coupling moves r²SCAN's. The code is our DFT code, but for the crystal, the spin–orbit shifts and the glass's ε∞, which are VASP's.", "check_against_measurements": {"summary": "This method failed its check, against 20 barriers for holes by photoemission on MoS₂ and WS₂ of one or more layers. A change of insulator was 1.31 eV off (root mean square), where 0.5 was allowed and predicting no change gives 1.28. The values were 1.0 eV off, and the worst, one each of TiO₂ and ZnO, 2.5 eV. Three changes of channel on silica were 0.95 eV off, against 0.57. Six conduction edges by internal photoemission were from 0.4 eV too low to 1.4 eV too high. These figures are from before hydrogen was tethered to the anions in the melt. The channel's gap, which the barrier for electrons subtracts, is unchecked, as are the density, the permittivity and the bonds.", "properties": {}}, "caveats": ["The barriers rest on the dipoles of the film's faces, which the potential and the assumed amount of hydrogen set, and the standard errors leave that out. The potential feels no long-range field, and nothing keeps a film unpolarised. So a stack's barriers are for the film's middle, between faces whose own can differ by 2 eV. An insulator that is grown on a sheet may meet it quite differently, and its screening of the sheet's gap isn't included.", "A stack has a gap if r²SCAN gives it over 0.3 eV at its one k-point. The others are averaged in, and the mean is unsound if they are the majority.", "By our own rule, a cell is partly crystallised if its cations' strongest Bragg peak is over half a perfect crystal's. Glassy ones have 0.15 to 0.4 of it, and some lie between.", "The hybrid's gaps of these glasses can miss those of real films by about 2 eV either way. Silica's is 9.9 eV against a measured 8.9 (Afanas'ev and Stesmans, 2000).", "The quick quench leaves defects in some films, such as molecules of water, or silicon with under four anions."], "this_stack": {"electron_barrier_ev": 2.804, "hole_barrier_ev": 4.137, "r2scan_gap_at_one_k_point_ev": 2.093}, "mean_of_all_stacks": {"electron_barrier_ev": 3.267, "hole_barrier_ev": 3.674, "percent_with_a_gap": 68.75}, "partly_crystallised": false, "strongest_bragg_peak_of_the_cations": 0.201, "closest_pair_across_without_hydrogen": {"atoms": "S–O", "angstrom": 2.9}, "hydrogens_on_no_anion": 0, "oxygens_with_two_or_more_hydrogens": 1, "quench_ps": 15.3, "structure_from_learned_potential": {"lattice_angstrom": [[11.0, 0.0, 0.0], [-5.5, 9.526, 0.0], [0.0, 0.0, 26.654]], "sites_fractional": [["Mo", 0.1628, 0.655, 0.0571], ["S", 0.8305, 0.3219, 0.998], ["S", 0.8292, 0.3195, 0.1146], ["Mo", 0.328, 0.9869, 0.0568], ["S", 0.9968, 0.6551, 0.9985], ["S", 0.9963, 0.6554, 0.1152], ["Mo", 0.1616, 0.153, 0.0571], ["S", 0.8302, 0.8208, 0.998], ["S", 0.83, 0.8226, 0.1149], ["Mo", 0.3295, 0.4878, 0.0572], ["S", 0.9974, 0.1542, 0.9977], ["S", 0.9951, 0.1533, 0.1149], ["Mo", 0.4958, 0.8218, 0.0558], ["S", 0.1647, 0.4897, 0.9993], ["S", 0.1621, 0.4873, 0.1156], ["Mo", 0.4955, 0.3211, 0.0569], ["S", 0.1625, 0.9878, 0.9984], ["S", 0.1623, 0.9874, 0.1154], ["Mo", 0.6638, 0.6554, 0.0567], ["S", 0.3269, 0.3195, 0.9996], ["S", 0.3288, 0.3209, 0.1155], ["Mo", 0.8304, 0.9879, 0.0558], ["S", 0.4962, 0.6538, 0.9983], ["S", 0.4964, 0.657, 0.1144], ["Mo", 0.6634, 0.1546, 0.0558], ["S", 0.3277, 0.8208, 0.9982], ["S", 0.3301, 0.8221, 0.1151], ["Mo", 0.8307, 0.4877, 0.0567], ["S", 0.4945, 0.1541, 0.9988], ["S", 0.4968, 0.1545, 0.1145], ["Mo", 0.9963, 0.8216, 0.0566], ["S", 0.6639, 0.4881, 0.9988], ["S", 0.6639, 0.4879, 0.1148], ["Mo", 0.9963, 0.32, 0.0566], ["S", 0.6631, 0.9883, 0.9971], ["S", 0.6638, 0.9889, 0.1137], ["O", 0.6325, 0.9099, 0.819], ["O", 0.8389, 0.9201, 0.604], ["O", 0.6422, 0.2446, 0.7913], ["O", 0.398, 0.6288, 0.5285], ["O", 0.1406, 0.1674, 0.2464], ["O", 0.4936, 0.8821, 0.5568], ["O", 0.9339, 0.7864, 0.5509], ["P", 0.8222, 0.5413, 0.2559], ["O", 0.9605, 0.2459, 0.2237], ["P", 0.2078, 0.7427, 0.8467], ["P", 0.6893, 0.388, 0.4946], ["O", 0.2198, 0.5509, 0.5987], ["O", 0.2885, 0.4968, 0.435], ["La", 0.0835, 0.5592, 0.6695], ["P", 0.6912, 0.6042, 0.436], ["O", 0.4308, 0.9717, 0.6708], ["O", 0.418, 0.2177, 0.6108], ["P", 0.6103, 0.6198, 0.6475], ["P", 0.9348, 0.2008, 0.7114], ["O", 0.0478, 0.3527, 0.7039], ["O", 0.1727, 0.2519, 0.4726], ["O", 0.4033, 0.3522, 0.2324], ["P", 0.6698, 0.9254, 0.2606], ["P", 0.3494, 0.8923, 0.7161], ["O", 0.3301, 0.7228, 0.8219], ["O", 0.4993, 0.6654, 0.783], ["P", 0.0854, 0.8193, 0.5744], ["O", 0.7116, 0.0586, 0.2925], ["O", 0.7588, 0.4139, 0.5479], ["P", 0.5118, 0.3261, 0.6473], ["O", 0.8483, 0.2714, 0.3432], ["P", 0.8797, 0.8323, 0.8137], ["P", 0.8103, 0.7922, 0.5775], ["O", 0.4461, 0.6274, 0.8763], ["O", 0.752, 0.7673, 0.443], ["La", 0.9354, 0.4851, 0.3849], ["O", 0.6745, 0.3747, 0.6364], ["O", 0.5311, 0.548, 0.297], ["La", 0.6385, 0.9673, 0.6389], ["O", 0.5534, 0.7117, 0.6328], ["O", 0.7009, 0.7578, 0.533], ["O", 0.7963, 0.2025, 0.7341], ["O", 0.5691, 0.8189, 0.4746], ["O", 0.0618, 0.7352, 0.6202], ["O", 0.8554, 0.6897, 0.2388], ["O", 0.5061, 0.4649, 0.6307], ["O", 0.7892, 0.0266, 0.379], ["P", 0.0482, 0.2304, 0.2613], ["O", 0.7773, 0.9098, 0.2349], ["O", 0.5016, 0.3147, 0.7029], ["O", 0.8353, 0.9997, 0.4904], ["O", 0.1173, 0.6265, 0.8803], ["O", 0.7706, 0.3642, 0.4558], ["O", 0.6624, 0.6215, 0.6991], ["P", 0.7558, 0.3298, 0.5977], ["O", 0.2832, 0.8915, 0.8656], ["O", 0.5399, 0.9054, 0.2298], ["La", 0.0645, 0.2165, 0.8318], ["O", 0.9669, 0.1417, 0.3096], ["O", 0.7484, 0.5737, 0.3915], ["O", 0.1619, 0.3792, 0.2864], ["La", 0.6865, 0.488, 0.7649], ["O", 0.0551, 0.3703, 0.8966], ["O", 0.4758, 0.4334, 0.9073], ["O", 0.8686, 0.4708, 0.2161], ["P", 0.8299, 0.127, 0.3378], ["O", 0.7408, 0.6549, 0.6093], ["O", 0.7184, 0.5497, 0.4866], ["O", 0.1205, 0.7352, 0.7971], ["O", 0.1035, 0.713, 0.4386], ["O", 0.8794, 0.4382, 0.7734], ["P", 0.7963, 0.2822, 0.7842], ["O", 0.2043, 0.9067, 0.7227], ["O", 0.9816, 0.1358, 0.7519], ["O", 0.1341, 0.7524, 0.5315], ["La", 0.5224, 0.0346, 0.8397], ["O", 0.9685, 0.6783, 0.7223], ["O", 0.534, 0.2944, 0.4975], ["O", 0.5911, 0.8036, 0.3049], ["O", 0.903, 0.4014, 0.6158], ["O", 0.1488, 0.5628, 0.337], ["O", 0.2603, 0.4657, 0.8119], ["O", 0.4225, 0.9584, 0.7652], ["O", 0.3611, 0.3598, 0.3741], ["O", 0.1245, 0.5621, 0.2396], ["O", 0.3518, 0.6242, 0.2794], ["O", 0.9197, 0.9525, 0.8483], ["P", 0.7266, 0.8555, 0.485], ["O", 0.4917, 0.3792, 0.8168], ["P", 0.3779, 0.6068, 0.8264], ["P", 0.2632, 0.4969, 0.5556], ["O", 0.6551, 0.4419, 0.2552], ["O", 0.8801, 0.5466, 0.3066], ["P", 0.2005, 0.8111, 0.4768], ["O", 0.5968, 0.6047, 0.2069], ["O", 0.0269, 0.3521, 0.4309], ["O", 0.5272, 0.5421, 0.4383], ["O", 0.8399, 0.223, 0.8276], ["O", 0.4893, 0.2228, 0.8864], ["O", 0.0166, 0.8875, 0.777], ["O", 0.6124, 0.8725, 0.7233], ["O", 0.1723, 0.9746, 0.5764], ["O", 0.1485, 0.4512, 0.5118], ["P", 0.3976, 0.4881, 0.4004], ["P", 0.1772, 0.5301, 0.2854], ["P", 0.0746, 0.7968, 0.7529], ["O", 0.3015, 0.3861, 0.5614], ["O", 0.8733, 0.1165, 0.6648], ["P", 0.5379, 0.4808, 0.2403], ["P", 0.4797, 0.6493, 0.3095], ["O", 0.2563, 0.9652, 0.4756], ["O", 0.8337, 0.6851, 0.8292], ["P", 0.4464, 0.7846, 0.5143], ["P", 0.4243, 0.3186, 0.8666], ["P", 0.6245, 0.8247, 0.7739], ["O", 0.6787, 0.1758, 0.5896], ["O", 0.3331, 0.7818, 0.4789], ["O", 0.2673, 0.224, 0.8649], ["O", 0.7636, 0.8143, 0.7735], ["La", 0.302, 0.1787, 0.5281], ["O", 0.447, 0.6279, 0.3671], ["P", 0.1454, 0.3688, 0.4613], ["O", 0.2863, 0.7345, 0.712], ["H", 0.5598, 0.9138, 0.1939], ["H", 0.7765, 0.6938, 0.2225], ["H", 0.9674, 0.4912, 0.2226], ["H", 0.2427, 0.2365, 0.2421], ["H", 0.0847, 0.4705, 0.8888], ["H", 0.4663, 0.5197, 0.8964], ["H", 0.9712, 0.3374, 0.9165], ["H", 0.475, 0.2051, 0.9227]]}, "structure_after_r2scan": {"lattice_angstrom": [[11.0, 0.0, 0.0], [-5.5, 9.526, 0.0], [0.0, 0.0, 26.654]], "sites_fractional": [["Mo", 0.1745, 0.6385, 0.0575], ["S", 0.8423, 0.3051, 0.9982], ["S", 0.8411, 0.3035, 0.1155], ["Mo", 0.3398, 0.9706, 0.0564], ["S", 0.0076, 0.6369, 0.9984], ["S", 0.0079, 0.6389, 0.1156], ["Mo", 0.1735, 0.1366, 0.0566], ["S", 0.8408, 0.804, 0.9976], ["S", 0.8408, 0.8052, 0.115], ["Mo", 0.3413, 0.471, 0.0571], ["S", 0.0084, 0.1389, 0.9976], ["S", 0.0073, 0.1365, 0.1153], ["Mo", 0.5063, 0.8044, 0.0561], ["S", 0.1769, 0.4738, 0.9999], ["S", 0.1746, 0.4709, 0.1163], ["Mo", 0.5076, 0.3047, 0.0568], ["S", 0.1733, 0.9703, 0.9976], ["S", 0.1736, 0.9703, 0.1153], ["Mo", 0.6741, 0.6386, 0.0566], ["S", 0.3395, 0.303, 0.9987], ["S", 0.3398, 0.3029, 0.1153], ["Mo", 0.8415, 0.9711, 0.056], ["S", 0.507, 0.638, 0.9982], ["S", 0.507, 0.639, 0.1147], ["Mo", 0.6749, 0.1384, 0.0565], ["S", 0.3391, 0.8035, 0.9978], ["S", 0.3412, 0.8057, 0.1155], ["Mo", 0.8415, 0.4711, 0.0572], ["S", 0.5076, 0.1375, 0.9982], ["S", 0.5073, 0.1374, 0.1151], ["Mo", 0.0071, 0.8041, 0.0564], ["S", 0.6757, 0.4719, 0.9987], ["S", 0.6737, 0.4719, 0.1156], ["Mo", 0.0084, 0.3045, 0.0572], ["S", 0.6739, 0.9713, 0.9976], ["S", 0.6745, 0.9709, 0.1143], ["O", 0.6229, 0.9404, 0.8181], ["O", 0.816, 0.9199, 0.5988], ["O", 0.6699, 0.2711, 0.7981], ["O", 0.3792, 0.6221, 0.535], ["O", 0.1589, 0.1797, 0.2436], ["O", 0.4827, 0.881, 0.5553], ["O", 0.9126, 0.7749, 0.5538], ["P", 0.8379, 0.5546, 0.255], ["O", 0.9729, 0.252, 0.2233], ["P", 0.1894, 0.7454, 0.8415], ["P", 0.6822, 0.3715, 0.4917], ["O", 0.1927, 0.536, 0.6028], ["O", 0.2858, 0.4995, 0.4396], ["La", 0.0619, 0.5524, 0.6765], ["P", 0.6784, 0.5874, 0.4355], ["O", 0.4127, 0.9777, 0.6659], ["O", 0.3907, 0.2161, 0.6154], ["P", 0.5873, 0.624, 0.6508], ["P", 0.9284, 0.1907, 0.7117], ["O", 0.039, 0.3409, 0.6996], ["O", 0.1662, 0.252, 0.4746], ["O", 0.4219, 0.3629, 0.2291], ["P", 0.6945, 0.9191, 0.2643], ["P", 0.3316, 0.9032, 0.7118], ["O", 0.3167, 0.7331, 0.8166], ["O", 0.5044, 0.6882, 0.7883], ["P", 0.0655, 0.8088, 0.5761], ["O", 0.7311, 0.0561, 0.2928], ["O", 0.7814, 0.3944, 0.5381], ["P", 0.5057, 0.3338, 0.6435], ["O", 0.8601, 0.2776, 0.3392], ["P", 0.8734, 0.8546, 0.814], ["P", 0.7892, 0.7863, 0.5777], ["O", 0.423, 0.6422, 0.8789], ["O", 0.7273, 0.7481, 0.4428], ["La", 0.9315, 0.485, 0.3833], ["O", 0.6492, 0.3913, 0.6127], ["O", 0.5209, 0.537, 0.3013], ["La", 0.6237, 0.969, 0.6389], ["O", 0.5291, 0.7133, 0.6343], ["O", 0.68, 0.7383, 0.5325], ["O", 0.7917, 0.1946, 0.7361], ["O", 0.5423, 0.7948, 0.4746], ["O", 0.0444, 0.7254, 0.6219], ["O", 0.888, 0.6997, 0.2308], ["O", 0.4833, 0.4671, 0.6358], ["O", 0.8178, 0.0434, 0.3797], ["P", 0.0669, 0.2422, 0.2596], ["O", 0.8103, 0.9037, 0.2456], ["O", 0.537, 0.326, 0.6975], ["O", 0.8065, 0.9811, 0.4893], ["O", 0.1004, 0.6237, 0.873], ["O", 0.7395, 0.3416, 0.4463], ["O", 0.639, 0.6314, 0.7028], ["P", 0.7442, 0.3297, 0.5939], ["O", 0.2591, 0.8937, 0.8608], ["O", 0.5726, 0.8971, 0.2292], ["La", 0.0786, 0.2327, 0.8312], ["O", 0.991, 0.1575, 0.3092], ["O", 0.74, 0.5677, 0.39], ["O", 0.1831, 0.393, 0.282], ["La", 0.6925, 0.5062, 0.7627], ["O", 0.0612, 0.3712, 0.9009], ["O", 0.4847, 0.4645, 0.9054], ["O", 0.8748, 0.4684, 0.2188], ["P", 0.851, 0.1366, 0.3367], ["O", 0.7199, 0.6586, 0.6139], ["O", 0.7125, 0.5352, 0.4854], ["O", 0.1034, 0.7396, 0.7914], ["O", 0.0857, 0.7061, 0.4396], ["O", 0.8767, 0.4475, 0.7513], ["P", 0.815, 0.3054, 0.7786], ["O", 0.1851, 0.9162, 0.7179], ["O", 0.9834, 0.1358, 0.7528], ["O", 0.1117, 0.7419, 0.5326], ["La", 0.4959, 0.052, 0.8357], ["O", 0.9421, 0.6987, 0.7212], ["O", 0.5307, 0.2847, 0.5055], ["O", 0.6074, 0.8009, 0.3093], ["O", 0.8768, 0.4003, 0.6228], ["O", 0.1501, 0.5558, 0.3387], ["O", 0.2645, 0.4809, 0.8085], ["O", 0.4046, 0.977, 0.7603], ["O", 0.3289, 0.3544, 0.373], ["O", 0.1352, 0.5759, 0.2416], ["O", 0.3621, 0.6413, 0.2841], ["O", 0.9156, 0.9709, 0.8504], ["P", 0.7009, 0.8355, 0.4847], ["O", 0.5002, 0.3952, 0.8154], ["P", 0.3709, 0.624, 0.8264], ["P", 0.2425, 0.4873, 0.56], ["O", 0.6712, 0.4657, 0.2556], ["O", 0.8929, 0.565, 0.3068], ["P", 0.1819, 0.802, 0.4785], ["O", 0.5997, 0.6304, 0.2157], ["O", 0.0228, 0.3545, 0.432], ["O", 0.5127, 0.5122, 0.438], ["O", 0.9058, 0.2974, 0.8189], ["O", 0.5139, 0.2598, 0.8877], ["O", 0.0138, 0.908, 0.7789], ["O", 0.5925, 0.8824, 0.7241], ["O", 0.1515, 0.9645, 0.5774], ["O", 0.1337, 0.4459, 0.5143], ["P", 0.384, 0.4821, 0.4018], ["P", 0.1873, 0.5385, 0.2863], ["P", 0.0583, 0.812, 0.7505], ["O", 0.2821, 0.3772, 0.5649], ["O", 0.86, 0.0975, 0.6675], ["P", 0.5476, 0.4959, 0.2421], ["P", 0.4854, 0.6508, 0.3134], ["O", 0.2418, 0.9568, 0.4781], ["O", 0.8214, 0.7042, 0.8267], ["P", 0.4267, 0.7733, 0.5159], ["P", 0.4387, 0.3451, 0.8671], ["P", 0.6184, 0.8486, 0.7753], ["O", 0.663, 0.1739, 0.592], ["O", 0.3106, 0.7671, 0.4814], ["O", 0.2834, 0.2417, 0.8651], ["O", 0.7635, 0.8509, 0.7737], ["La", 0.2887, 0.1721, 0.5316], ["O", 0.45, 0.6287, 0.3714], ["P", 0.1387, 0.369, 0.4636], ["O", 0.2702, 0.7455, 0.7104], ["H", 0.5968, 0.904, 0.1935], ["H", 0.8328, 0.7475, 0.2316], ["H", 0.9753, 0.4935, 0.2232], ["H", 0.2612, 0.249, 0.2396], ["H", 0.0818, 0.466, 0.8905], ["H", 0.4603, 0.5431, 0.8961], ["H", 0.9831, 0.3404, 0.924], ["H", 0.518, 0.2557, 0.9247]]}, "definitions": "The barrier for holes is the channel's valence edge less the insulator's, and that for electrons is the insulator's conduction edge less the channel's. By our own rule, the glass's valence edge passes over one filled level for every 20 anions, which in oxides usually puts it 0.2 to 0.7 eV under the highest, and with nitrogen can put it further. Its conduction edge passes over up to as many empty levels that are spread over fewer than ten atoms.", "run_times": ["r²SCAN and HSE06 on the channel in our DFT code, 2 runs (3 to 12 atoms): 8 to 30 s each on 16 vCPUs (AMD EPYC, Intel Xeon).", "melt, quench and vibrations of the glass with PET-MAD, 6 runs (99 atoms): 812 to 2,364 s each on 4 vCPUs (AMD EPYC, Intel Xeon).", "r²SCAN relaxation of the glass in our DFT code, 6 runs (99 atoms): 220 to 445 s each on 16 vCPUs (AMD EPYC).", "levels of the glass in our DFT code, once with HSE06 and twice with dielectric-dependent PBE0, 6 runs (99 atoms): 234 to 857 s each on 16 vCPUs (AMD EPYC, Intel Xeon).", "melt and quench of the film with PET-MAD, 16 runs (131 atoms): 2,027 to 2,880 s each on 4 vCPUs (AMD EPYC).", "relaxation of the sheet on the film with PET-MAD and D3, 16 runs (167 atoms): 329 to 934 s each on 4 vCPUs (AMD EPYC).", "r²SCAN+rVV10 relaxation of the stack in our DFT code, 16 runs (167 atoms): 73 to 300 s each on 16 vCPUs (AMD EPYC, Intel Xeon)."]}